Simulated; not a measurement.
{"formula": "Pd3Sn2Te2", "space_group": "P2_1/c", "property": "electric field gradients and quadrupole couplings", "method": {"name": "r²SCAN", "program": "our DFT code", "known_error": "In our tests on 74 crystals, 83 quadrupole couplings of various elements lay typically 10% from the measured ones, and within 25% four times in five, though small ones can be far off."}, "notes": ["The gradients are for atoms at rest. Vzz is the tensor's principal value of largest size. A coupling is the size of eQVzz/h, for the isotope's tabulated quadrupole moment Q (Stone, IAEA, INDC(NDS)-0833, 2021). A site's number counts its element's sites in the structure's order.", "Spin–orbit coupling is left out, which can move the gradients at and beside Sn and Te. In our tests it moved some heavy elements' by next to nothing, and Bi's in Bi₂Se₃ by over half."], "caution": "Some of these results are doubtful; see the notes after them.", "values": {"sites": {"Pd1": {"Vzz_1e21_V_per_m2": 4.1, "asymmetry": 0.95, "Vzz_axis": "at 69° to its shortest bond (to Te)", "isotope": "105Pd", "quadrupole_coupling_size_MHz": 65.5, "highest_NQR_line_MHz": 17.5}, "Pd2": {"Vzz_1e21_V_per_m2": 2.45, "asymmetry": 0.49, "Vzz_axis": "at 55° to its shortest bond (to Sn)", "isotope": "105Pd", "quadrupole_coupling_size_MHz": 39.1, "highest_NQR_line_MHz": 11.2}, "Sn": {"Vzz_1e21_V_per_m2": 23.1, "asymmetry": 0.33}, "Te": {"Vzz_1e21_V_per_m2": -13.2, "asymmetry": 0.59}}}, "structure": {"cell": {"a": 7.023, "b": 6.82, "c": 6.913, "beta": 106.08}, "sites": [["Pd", "2a", 0, 0, 0], ["Pd", "4e", 0.2637, 0.0183, 0.7484], ["Sn", "4e", 0.3829, 0.1462, 0.1365], ["Te", "4e", 0.1479, 0.6546, 0.8709]], "relaxed_in": "r²SCAN", "starting_structure": "a calculated one from the Alexandria database"}, "ground_state": {"method": "r²SCAN", "program": "our DFT code", "energy_above_hull_meV_per_atom": 71, "magnetic_order": "none"}, "notes_on_the_results": {"notes": ["By Löwdin's projections, Pd1's d orbitals hold 9.35 electrons, and dxy + dx²−y² − (dxz + dyz)/2 − dz² is −0.01, with z along the axis of Vzz; Pd2's d orbitals hold 9.30 electrons, and dxy + dx²−y² − (dxz + dyz)/2 − dz² is 0.00, with z along the axis of Vzz. These counts move charge from anions to cations, so they compare only between sites with like neighbours, and to about 0.03 electron. A positive imbalance makes Vzz more positive, but uneven p orbitals, which aren't counted, often outweigh it.", "The gradient at Pd1 and Pd2 is what is left of large parts that cancel. In our repeats of gradients over 0.3 × 10²¹ V/m² that passed our other checks, our DFT code's and VASP's sizes differed by over a quarter at 3 of 36 sites of Pd and 12 of 55 of Pt.", "At Sn and Te, a coarser mesh of k-points may change the gradient by up to a quarter, or by 0.04 × 10²¹ V/m² where it is small.", "Where the asymmetry is near 1, Vzz's sign and axis say little."]}, "run_times": {"this_property": ["Our DFT code, r²SCAN single point with electric field gradients, 2 runs (14 atoms): 29 s (280 k-points) and 57 s (576 k-points) on 16 vCPUs (Intel Xeon).", "Our DFT code, r²SCAN single point (14 atoms, 280 k-points): 26 s on 16 vCPUs (AMD EPYC).", "Together these used 30 vCPU-minutes."]}}